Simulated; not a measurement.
{"step": "NH2* → NH* + H*", "face": "Co(0001)", "about": "Part of a network of reactions for the thermal atomic layer deposition of Co on itself. The slab was cut from the crystal at rev-vdW-DF2's lattice (a = 2.478, c = 4.003 Å), and is 6.0 Å thick, with its lowest 50% of atoms held. It's a magnet in rev-vdW-DF2, with up to 1.7 μB on an atom, and the learned potentials that proposed its structures take no spin. In rev-vdW-DF2's tests of this slab with Cl, CO and an adatom, a finer k-mesh than the energies' moved an energy of adsorption by up to 0.02 eV (1.2%), a wider cell (where the site was the same) by 0.01 eV (0.7%), and more held layers by 0.02 eV (0.9%), where the percentages are of those energies' mean size. r²SCAN+rVV10 makes the clean slab a stronger magnet than rev-vdW-DF2 does (1.80 μB an atom against 1.67), and can stand apart on it: counted from CH₄ and H₂, it puts a C atom 0.67 eV higher, against at most 0.13 on the pure metals without spin.", "method": "Plane-wave PAW DFT in our DFT code. rev-vdW-DF2 made the structures and vibrations, from starts that learned potentials proposed, and r²SCAN+rVV10, optB88-vdW and RPBE are single points on those structures. optB88-vdW is close kin to rev-vdW-DF2, so their agreement shows little, and RPBE has no dispersion, so it binds large fragments too weakly. A star marks what is adsorbed. Each fragment is alone in its cell on a clean face, where a film that grows is crowded and rough. Energies are electronic, with no zero-point energy unless they say so. The slab is Co64, with its lowest 32 atoms held, in a cell of 0.85 nm² by 22.5 Å, with a dipole correction. Its k-mesh is 2×2 shifted for structures and 3×3 shifted for energies, which are extrapolated from a Gaussian smearing of 0.2 eV. Each energy had a search for lower electronic states. rev-vdW-DF2's also tested for a magnet, and the other methods have spin only where it found one. Wavenumbers are with the slab held still, so by the reduced mass the stretch of a bond to one of its atoms is too low, by up to about half where that atom is much the lighter. Reactants and products are each at their lowest found, and apart, from runs that aren't among those timed here. Atoms count as bonded within 1.22 times the sum of their covalent radii plus 0.1 Å, and hollows of different stacking aren't told apart.", "search": "The learned potential PET-MAD began 18 scans and 40 guesses with the bonds half made, and refined the lowest, which it also tried at 24 other places. Another learned potential climbed from 32 copies of the lowest tops. DFT tried 3 of the lowest paths, and a lower one may exist. Moves between sites and conformers are taken to be faster than the step. One calculator jumped between all these structures, which is the likely cause of any warning on its trajectory's energy.", "known_errors": ["Against 15 barriers of small molecules on Ru, Rh, Ir and NiAl, derived from measurements (three are those of functionals that match molecular beams, one of them RPBE), the mean absolute error was 0.41 eV (46% of the mean size) in rev-vdW-DF2, 0.50 (55%) in r²SCAN+rVV10, 0.35 (39%) in optB88-vdW and 0.16 (18%) in RPBE. On average rev-vdW-DF2 put the 7 from the gas 0.56 eV (77%) too low, the 5 splittings on the surface 0.29 eV (31%) too low and the 3 recombinations 0.28 eV (22%) too high. In rev-vdW-DF2, 29 differences between them of over 0.2 eV (0.87 on average) were 58% off, and 86% had the right sign. So rev-vdW-DF2 missed our pass mark (0.2 eV and 25%, with differences under 50% off and 85% right in sign). RPBE met it. Trends between faces are barely tested. No measured case had a halogen, a precursor or a large ligand, or was on Mo or a silicide.", "A random 162 steps were searched again on PET-MAD alone, about three times as hard and from another seed. In rev-vdW-DF2 its top was over 0.1 eV lower (about 14% of a typical barrier) in 24, and that much higher in 11. Only 10 of the lower ones were converged saddles that lead to the products, and those were at most 0.5 eV lower.", "As a test of the program alone, VASP made r²SCAN+rVV10 single points on the same structures for 1099 steps of smaller fragments without spin. Its barriers differed from our DFT code's by a mean 0.004 eV (0.6% of their mean size), and by at most 0.03."], "outcome": "The top is a saddle that was converged on DFT's forces, with a negative curvature along its mode. DFT relaxations from its two sides gave the structures before and after it. Those could stop at 0.05 eV/Å, so either may be a shelf and no true minimum.", "top_above_the_reactants_eV": {"rev-vdW-DF2": 0.68, "r²SCAN+rVV10": 0.76, "optB88-vdW": 0.76, "RPBE": 0.81, "range": "0.13 eV, 17% of their mean size (0.08 eV without RPBE)"}, "reaction_energy_eV": {"rev-vdW-DF2": -0.47, "r²SCAN+rVV10": -0.31, "optB88-vdW": -0.42, "RPBE": -0.29, "range": "0.18 eV, 48% of their mean size (0.16 eV without RPBE)", "signs": "agree"}, "rates": {"about": "By transition-state theory, at kT/h over the highest in free energy of the top and the two sides, with no tunnelling, diffusion or count of equivalent paths. Where two fragments meet, a constant is per site, and is to be multiplied by both coverages. The adsorbate's atoms vibrate harmonically on a rigid slab, with imaginary modes and those under 50 cm⁻¹ raised to that, which understates the entropy of what is loosely bound.", "°C": [200, 300, 400], "forward": {"rev-vdW-DF2_zero_point_change_to_the_top_eV": -0.2, "rev-vdW-DF2_prefactor_over_the_top_at_300_°C_per_s": "4.7e+12", "log10_rate_constant_per_s": {"rev-vdW-DF2": [7.5, 8.5, 9.1], "r²SCAN+rVV10": [6.7, 7.8, 8.5], "optB88-vdW": [6.6, 7.7, 8.5], "RPBE": [6.1, 7.3, 8.1], "range": [1.4, 1.2, 1.0], "range_without_RPBE": [0.9, 0.8, 0.6]}}, "backward": {"rev-vdW-DF2_zero_point_change_to_the_top_eV": -0.07, "rev-vdW-DF2_prefactor_over_the_top_at_300_°C_per_s": "1.7e+13", "log10_rate_constant_per_s": {"rev-vdW-DF2": [1.7, 3.8, 5.2], "r²SCAN+rVV10": [2.5, 4.4, 5.8], "optB88-vdW": [1.3, 3.5, 5.0], "RPBE": [2.2, 4.2, 5.6], "range": [1.2, 0.9, 0.8], "range_without_RPBE": [1.2, 0.9, 0.8]}}}, "in_rev-vdW-DF2": {"apart": {"NH2*": "N to 2 Co", "H*": "H to 3 Co", "NH*": "N to 3 Co"}, "along_the_path": {"before": {"eV_against_the_top_on_the_structures_mesh": -0.66, "parting_N1–H2_Å": 1.03, "bonded": "N to 2 Co"}, "top": {"eV_against_the_top_on_the_structures_mesh": 0.0, "parting_N1–H2_Å": 1.35, "bonded": "N to 3 Co; H to 2 Co"}, "after": {"eV_against_the_top_on_the_structures_mesh": -1.01, "parting_N1–H2_Å": 2.64, "bonded": "N to 3 Co; H to 3 Co"}}, "at_the_top": {"bonds_to_the_slab_Å": {"N1–Co(s)": [1.91, 1.94, 1.94], "H2–Co(s)": [1.81, 1.81]}, "own_bonds_Å": {"N1–H2": 1.35, "N1–H3": 1.02}, "bader_charge_e": -0.62, "bader_charges_e": {"N1": -1.08, "H2": 0.07, "H3": 0.4}, "work_function_eV": {"clean": 5.21, "with_it": 4.78}, "d_band_centre_of_the_bonded_atoms_when_clean_eV": -1.39, "moment_of_the_cell_μB": {"clean": 106.89, "with_it": 105.94}, "largest_move_of_a_slab_atom_Å": 0.1, "wavenumbers_cm-1": "1022i 301 355 439 522 630 867 1236 3379", "structure_Å": "N1 0.00 0.00 1.30; H2 -1.17 0.67 1.15; H3 0.06 -0.04 2.32; Co(s) -1.29 -0.77 0.07; Co(s) 1.26 -0.73 0.07; Co(s) 0.02 1.51 0.07"}}, "run_times": ["a search for a fragment's poses with the learned potential PET-MAD (67 atoms): 68 s on 16 vCPUs (AMD EPYC).", "a search for a step's saddles with the learned potential PET-MAD (67 atoms): 930 s on 16 vCPUs (Intel Xeon).", "rev-vdW-DF2 search for a saddle and its ends in our DFT code, with the learned potential PET-MAD choosing the steps, 2 runs (67 atoms): 535 to 1,003 s each on 16 vCPUs (AMD EPYC).", "rev-vdW-DF2 relaxation of a slab in our DFT code (64 atoms): 82 s on 16 vCPUs (Intel Xeon).", "rev-vdW-DF2 single point on a slab in our DFT code, with a search for lower electronic states, 3 runs (64 to 67 atoms): 138 to 294 s each on 16 vCPUs (AMD EPYC, Intel Xeon).", "r²SCAN+rVV10 single point on a slab in our DFT code, with a search for lower electronic states, 2 runs (64 to 67 atoms): 241 to 333 s each on 16 vCPUs (AMD EPYC).", "optB88-vdW single point on a slab in our DFT code, with a search for lower electronic states, 2 runs (64 to 67 atoms): 137 to 277 s each on 16 vCPUs (AMD EPYC, Intel Xeon).", "RPBE single point on a slab in our DFT code, with a search for lower electronic states, 2 runs (64 to 67 atoms): 124 to 164 s each on 16 vCPUs (AMD EPYC, Intel Xeon).", "searches for saddles and their ends with a learned potential, and not DFT (67 atoms): 12 s on one shared H100.", "rev-vdW-DF2 force constants of an adsorbate by finite differences in our DFT code (67 atoms): 961 s on 16 vCPUs (Intel Xeon)."]}